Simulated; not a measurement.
{"material": "amorphous Ti₀.₉Si₀.₁O₂ on 3C-SiC", "family": "amorphous insulators on silicon, germanium and other cubic channels", "design": {"channel": "3C-SiC", "host": "Ti", "guest": "Si", "share": 0.1, "nitrogen": 0}, "what": "one periodic stack of amorphous Ti₀.₉Si₀.₁O₂ and 3C-SiC(001), with two interfaces", "formula": "Ti25C60O76Si73", "method": "A stack is periodic, with two abrupt interfaces on 3C-SiC(001), and has no native oxide, interlayer, hydrogen or fixed charge. Both of the channel's faces end in Si. The insulator has just enough extra anions to take the electrons of the faces' cut bonds. The insulator was melted and quenched between the faces by the learned potential PET-MAD, with every mass set to 25 u, under restraints that keep the channel whole, its back bonds free of anions, the anions apart and the film unpolarised. Then r²SCAN relaxed it for up to about eight steps at one k-point, with the channel's inner planes held, and lined up the two sides by the potentials at their atoms. The insulator's edges are medians over 6 cells of the glass alone, which PET-MAD quenched and r²SCAN relaxed. They are from PBE0 with 1/ε∞ of exact exchange, in one snapshot of PET-MAD's zero-point and 300 K vibrations. The channel's edges are HSE06's at r²SCAN's lattice, with the valence edge raised as spin–orbit coupling raises r²SCAN's. The code is our DFT code, but for the channel's lattice and spin–orbit shift and the glass's ε∞, which are VASP's.", "check_against_measurements": {"summary": "This method failed its check, against internal photoemission from one group on 12 channels and photoemission from seven groups on silicon. Between channels, a change in the insulator's conduction edge over the channel's valence edge was 0.68 eV off (root mean square), where 0.5 was allowed and predicting no change gives 0.70. A change of insulator was 0.69 eV off for electrons, against 0.64, and 0.87 for holes, against 0.92. Without silica, both were about twice as far off as predicting no change. Against internal photoemission, the conduction edges of insulators other than silica lay 0.5 eV too low on silicon, on average, and 0.5 eV too high on germanium. Barriers for holes were 0.7 eV too high on average, and Al₂O₃'s and HfO₂'s on silicon 0.9 to 2.3 eV too high. Nine of the alloy channels weren't compared, SiGe among them. The channel's gap, which the barrier for electrons subtracts, is unchecked, as are the density, the permittivity and the bonds.", "properties": {}}, "caveats": ["The potential feels no long-range field, and it sets where the ions near the interface end up, and so the interface's dipole. Melting eight pairs again in r²SCAN moved their mean barriers by up to 0.7 eV, and the standard errors leave that out.", "A stack has a gap if r²SCAN gives it over 0.3 eV at its one k-point. The others are averaged in, and the mean is unsound if they are the majority.", "By our own rule, a cell is partly crystallised if its cations' strongest Bragg peak is over half a perfect crystal's. Glassy ones have 0.15 to 0.4 of it, and some lie between.", "The hybrid's gaps of these glasses can miss those of real films by about 2 eV either way. Silica's is 9.9 eV against a measured 8.9 (Afanas'ev and Stesmans, 2000)."], "this_stack": {"electron_barrier_ev": 1.365, "hole_barrier_ev": 1.414, "r2scan_gap_at_one_k_point_ev": 2.445}, "mean_of_all_stacks": {"electron_barrier_ev": 0.934, "hole_barrier_ev": 1.845, "percent_with_a_gap": 100.0}, "partly_crystallised": false, "strongest_bragg_peak_of_the_cations": 0.358, "mean_atom_of_the_channel_faces": {"bonds_to_insulator_anions": 2.0, "bonds_to_insulator_cations": 0.0, "bonds_along_the_face": 0.0, "share_with_under_four_bonds": 0.0}, "largest_force_left_ev_angstrom": 0.083, "quench_ps": 13.8, "structure_from_learned_potential": {"lattice_angstrom": [[8.708, 4.354, 0.0], [-4.354, 8.708, 0.0], [0.0, 0.0, 31.557]], "sites_fractional": [["Si", 0.992, 0.0089, 0.4219], ["Si", 0.3134, 0.1037, 0.4113], ["Si", 0.1635, 0.3996, 0.4202], ["Si", 0.532, 0.5074, 0.4166], ["Si", 0.3951, 0.7992, 0.4116], ["Si", 0.6818, 0.8929, 0.4088], ["Si", 0.5984, 0.2001, 0.4104], ["Si", 0.8794, 0.2965, 0.4101], ["Si", 0.8146, 0.6068, 0.4092], ["Si", 0.1023, 0.7045, 0.4123], ["C", 0.2454, 0.2582, 0.3829], ["C", 0.3506, 0.9509, 0.3777], ["C", 0.4515, 0.6453, 0.3809], ["C", 0.5514, 0.3551, 0.3795], ["C", 0.6465, 0.0494, 0.3772], ["C", 0.7492, 0.7504, 0.3762], ["C", 0.8499, 0.45, 0.3768], ["C", 0.9467, 0.1471, 0.3808], ["C", 0.0475, 0.8589, 0.3823], ["C", 0.1474, 0.5476, 0.381], ["Si", 0.0985, 0.2, 0.3461], ["Si", 0.1972, 0.9025, 0.3455], ["Si", 0.3005, 0.5957, 0.3462], ["Si", 0.3976, 0.3058, 0.3463], ["Si", 0.4983, 0.9998, 0.3433], ["Si", 0.5984, 0.6979, 0.344], ["Si", 0.6989, 0.401, 0.3436], ["Si", 0.7996, 0.0976, 0.3445], ["Si", 0.9014, 0.8042, 0.345], ["Si", 0.0012, 0.4993, 0.344], ["C", 0.15, 0.05, 0.3104], ["C", 0.45, 0.15, 0.3104], ["C", 0.35, 0.45, 0.3104], ["C", 0.65, 0.55, 0.3104], ["C", 0.55, 0.85, 0.3104], ["C", 0.85, 0.95, 0.3104], ["C", 0.75, 0.25, 0.3104], ["C", 0.05, 0.35, 0.3104], ["C", 0.95, 0.65, 0.3104], ["C", 0.25, 0.75, 0.3104], ["Si", 0.0, 0.0, 0.2759], ["Si", 0.3, 0.1, 0.2759], ["Si", 0.2, 0.4, 0.2759], ["Si", 0.5, 0.5, 0.2759], ["Si", 0.4, 0.8, 0.2759], ["Si", 0.7, 0.9, 0.2759], ["Si", 0.6, 0.2, 0.2759], ["Si", 0.9, 0.3, 0.2759], ["Si", 0.8, 0.6, 0.2759], ["Si", 0.1, 0.7, 0.2759], ["C", 0.25, 0.25, 0.2415], ["C", 0.35, 0.95, 0.2415], ["C", 0.45, 0.65, 0.2415], ["C", 0.55, 0.35, 0.2415], ["C", 0.65, 0.05, 0.2415], ["C", 0.75, 0.75, 0.2415], ["C", 0.85, 0.45, 0.2415], ["C", 0.95, 0.15, 0.2415], ["C", 0.05, 0.85, 0.2415], ["C", 0.15, 0.55, 0.2415], ["Si", 0.1, 0.2, 0.207], ["Si", 0.2, 0.9, 0.207], ["Si", 0.3, 0.6, 0.207], ["Si", 0.4, 0.3, 0.207], ["Si", 0.5, 1.0, 0.207], ["Si", 0.6, 0.7, 0.207], ["Si", 0.7, 0.4, 0.207], ["Si", 0.8, 0.1, 0.207], ["Si", 0.9, 0.8, 0.207], ["Si", 1.0, 0.5, 0.207], ["C", 0.15, 0.05, 0.1725], ["C", 0.45, 0.15, 0.1725], ["C", 0.35, 0.45, 0.1725], ["C", 0.65, 0.55, 0.1725], ["C", 0.55, 0.85, 0.1725], ["C", 0.85, 0.95, 0.1725], ["C", 0.75, 0.25, 0.1725], ["C", 0.05, 0.35, 0.1725], ["C", 0.95, 0.65, 0.1725], ["C", 0.25, 0.75, 0.1725], ["Si", 0.0, 0.0, 0.138], ["Si", 0.3, 0.1, 0.138], ["Si", 0.2, 0.4, 0.138], ["Si", 0.5, 0.5, 0.138], ["Si", 0.4, 0.8, 0.138], ["Si", 0.7, 0.9, 0.138], ["Si", 0.6, 0.2, 0.138], ["Si", 0.9, 0.3, 0.138], ["Si", 0.8, 0.6, 0.138], ["Si", 0.1, 0.7, 0.138], ["C", 0.25, 0.25, 0.1035], ["C", 0.35, 0.95, 0.1035], ["C", 0.45, 0.65, 0.1035], ["C", 0.55, 0.35, 0.1035], ["C", 0.65, 0.05, 0.1035], ["C", 0.75, 0.75, 0.1035], ["C", 0.85, 0.45, 0.1035], ["C", 0.95, 0.15, 0.1035], ["C", 0.05, 0.85, 0.1035], ["C", 0.15, 0.55, 0.1035], ["Si", 0.0978, 0.2038, 0.0697], ["Si", 0.1983, 0.9042, 0.0694], ["Si", 0.3028, 0.6038, 0.0675], ["Si", 0.4005, 0.3031, 0.0695], ["Si", 0.4989, 0.0004, 0.0695], ["Si", 0.5949, 0.6976, 0.0668], ["Si", 0.6983, 0.3988, 0.0681], ["Si", 0.8011, 0.0982, 0.0695], ["Si", 0.8995, 0.7997, 0.0691], ["Si", 0.999, 0.5018, 0.0691], ["C", 0.1464, 0.0565, 0.0354], ["C", 0.4499, 0.1524, 0.0362], ["C", 0.3522, 0.4514, 0.0326], ["C", 0.6426, 0.545, 0.0301], ["C", 0.5443, 0.8515, 0.0326], ["C", 0.8494, 0.9485, 0.0344], ["C", 0.752, 0.2459, 0.0349], ["C", 0.0483, 0.3532, 0.0346], ["C", 0.948, 0.6507, 0.0341], ["C", 0.249, 0.7583, 0.0335], ["Si", 0.9991, 0.0027, 0.0011], ["Si", 0.2932, 0.1223, 0.0032], ["Si", 0.1962, 0.4089, 0.0011], ["Si", 0.4998, 0.465, 0.9927], ["Si", 0.3837, 0.8392, 0.9981], ["Si", 0.7004, 0.8941, 0.0007], ["Si", 0.6049, 0.183, 0.0024], ["Si", 0.8996, 0.2996, 0.0008], ["Si", 0.7991, 0.5973, 0.9999], ["Si", 0.0978, 0.7055, 0.0008], ["O", 0.0491, 0.8543, 0.9769], ["O", 0.2554, 0.9081, 0.6572], ["Ti", 0.0877, 0.8407, 0.6772], ["O", 0.3377, 0.1269, 0.5102], ["O", 0.2487, 0.1664, 0.5936], ["O", 0.5161, 0.6945, 0.8857], ["O", 0.7497, 0.7471, 0.9763], ["O", 0.7887, 0.4943, 0.7342], ["Ti", 0.2216, 0.4803, 0.6802], ["O", 0.0058, 0.3474, 0.4412], ["O", 0.1821, 0.0535, 0.4392], ["O", 0.2539, 0.3328, 0.7234], ["O", 0.6276, 0.275, 0.6837], ["O", 0.5726, 0.8925, 0.8063], ["O", 0.0987, 0.2614, 0.5262], ["O", 0.405, 0.657, 0.6066], ["O", 0.8391, 0.5452, 0.5071], ["O", 0.1481, 0.5569, 0.9772], ["O", 0.4662, 0.0931, 0.621], ["O", 0.063, 0.581, 0.8083], ["O", 0.0596, 0.4837, 0.7147], ["O", 0.3798, 0.3809, 0.6557], ["O", 0.3492, 0.6935, 0.8095], ["Ti", 0.0324, 0.9125, 0.7692], ["Ti", 0.2894, 0.0867, 0.65], ["O", 0.0195, 0.4609, 0.5615], ["O", 0.8489, 0.8658, 0.7733], ["O", 0.1242, 0.164, 0.6705], ["O", 0.559, 0.8647, 0.6557], ["O", 0.4991, 0.4266, 0.7457], ["Ti", 0.9435, 0.3917, 0.5123], ["O", 0.1028, 0.0874, 0.7579], ["O", 0.6333, 0.5744, 0.5614], ["Ti", 0.4451, 0.3036, 0.7033], ["O", 0.3189, 0.6334, 0.6887], ["O", 0.0083, 0.9401, 0.623], ["O", 0.9506, 0.9625, 0.6983], ["O", 0.7496, 0.0804, 0.6335], ["Si", 0.3945, 0.648, 0.9177], ["O", 0.4693, 0.4665, 0.4618], ["O", 0.1545, 0.7339, 0.5804], ["O", 0.41, 0.1159, 0.6967], ["O", 0.0318, 0.6795, 0.6565], ["O", 0.7397, 0.2491, 0.436], ["Ti", 0.4802, 0.6957, 0.6619], ["O", 0.4432, 0.516, 0.9465], ["Ti", 0.6719, 0.882, 0.7568], ["O", 0.1351, 0.443, 0.6282], ["O", 0.5605, 0.3169, 0.9748], ["O", 0.816, 0.9329, 0.4366], ["O", 0.9498, 0.151, 0.9768], ["O", 0.2498, 0.7511, 0.436], ["Si", 0.761, 0.6525, 0.5389], ["O", 0.9871, 0.3241, 0.7759], ["O", 0.6455, 0.3205, 0.5968], ["O", 0.1149, 0.7953, 0.7339], ["O", 0.8176, 0.2748, 0.5283], ["Ti", 0.6181, 0.5597, 0.7529], ["O", 0.5985, 0.0978, 0.5473], ["O", 0.3392, 0.9881, 0.9765], ["O", 0.5928, 0.5526, 0.6538], ["O", 0.9004, 0.2489, 0.6956], ["O", 0.5875, 0.7268, 0.7277], ["Ti", 0.4162, 0.0727, 0.5611], ["O", 0.7061, 0.7852, 0.513], ["Ti", 0.9334, 0.0862, 0.6547], ["O", 0.1069, 0.8567, 0.8211], ["O", 0.8555, 0.0, 0.5533], ["Ti", 0.0826, 0.2422, 0.7292], ["Ti", 0.7467, 0.1707, 0.5735], ["O", 0.2449, 0.263, 0.9767], ["Ti", 0.1072, 0.2929, 0.5882], ["O", 0.2125, 0.444, 0.4671], ["Si", 0.3193, 0.7385, 0.5696], ["Ti", 0.1548, 0.0994, 0.5026], ["Ti", 0.5186, 0.7311, 0.8296], ["Ti", 0.5375, 0.4668, 0.5974], ["O", 0.6524, 0.0406, 0.9764], ["O", 0.6549, 0.0209, 0.7219], ["O", 0.2527, 0.6442, 0.8904], ["Ti", 0.0141, 0.8632, 0.5679], ["O", 0.9517, 0.2119, 0.6033], ["O", 0.8723, 0.6962, 0.5775], ["O", 0.4576, 0.1512, 0.4347], ["O", 0.8516, 0.4712, 0.6375], ["O", 0.5403, 0.8491, 0.435], ["Ti", 0.3533, 0.4839, 0.5068], ["Ti", 0.5897, 0.0441, 0.6659], ["O", 0.9726, 0.811, 0.5097], ["O", 0.6793, 0.563, 0.4351], ["Ti", 0.1827, 0.6935, 0.8353], ["O", 0.3354, 0.6577, 0.5241], ["O", 0.1363, 0.9782, 0.5431], ["Ti", 0.7789, 0.3831, 0.6833], ["O", 0.6392, 0.6064, 0.8072], ["O", 0.3999, 0.4045, 0.556], ["O", 0.3953, 0.7606, 0.9546], ["Ti", 0.8362, 0.921, 0.5014], ["O", 0.8509, 0.448, 0.9763], ["Ti", 0.9801, 0.5709, 0.6122], ["O", 0.9743, 0.0593, 0.4721], ["O", 0.956, 0.6523, 0.4346], ["O", 0.3856, 0.8899, 0.564], ["Ti", 0.9731, 0.4969, 0.764]]}, "structure_after_r2scan": {"lattice_angstrom": [[8.708, 4.354, 0.0], [-4.354, 8.708, 0.0], [0.0, 0.0, 31.557]], "sites_fractional": [["Si", 0.9744, 0.995, 0.4212], ["Si", 0.3262, 0.1054, 0.4109], ["Si", 0.1704, 0.3944, 0.4208], ["Si", 0.534, 0.5038, 0.4159], ["Si", 0.3961, 0.7987, 0.412], ["Si", 0.6804, 0.8919, 0.4098], ["Si", 0.6056, 0.2015, 0.41], ["Si", 0.883, 0.2949, 0.4104], ["Si", 0.8136, 0.6047, 0.41], ["Si", 0.103, 0.7025, 0.4129], ["C", 0.2494, 0.2566, 0.3829], ["C", 0.3537, 0.9499, 0.3775], ["C", 0.4525, 0.6442, 0.3814], ["C", 0.5555, 0.3543, 0.3787], ["C", 0.6489, 0.048, 0.3774], ["C", 0.7492, 0.7497, 0.3771], ["C", 0.8518, 0.4491, 0.3775], ["C", 0.9464, 0.1431, 0.3815], ["C", 0.0474, 0.8567, 0.3825], ["C", 0.1496, 0.5452, 0.3821], ["Si", 0.0999, 0.1983, 0.3467], ["Si", 0.1984, 0.903, 0.3458], ["Si", 0.3011, 0.5954, 0.3466], ["Si", 0.3999, 0.3053, 0.3459], ["Si", 0.5001, 0.9994, 0.3432], ["Si", 0.599, 0.6977, 0.3443], ["Si", 0.7013, 0.4015, 0.3435], ["Si", 0.8001, 0.097, 0.3444], ["Si", 0.9007, 0.8029, 0.345], ["Si", 0.0025, 0.4988, 0.3446], ["C", 0.15, 0.05, 0.3104], ["C", 0.45, 0.15, 0.3104], ["C", 0.35, 0.45, 0.3104], ["C", 0.65, 0.55, 0.3104], ["C", 0.55, 0.85, 0.3104], ["C", 0.85, 0.95, 0.3104], ["C", 0.75, 0.25, 0.3104], ["C", 0.05, 0.35, 0.3104], ["C", 0.95, 0.65, 0.3104], ["C", 0.25, 0.75, 0.3104], ["Si", 0.0, 0.0, 0.2759], ["Si", 0.3, 0.1, 0.2759], ["Si", 0.2, 0.4, 0.2759], ["Si", 0.5, 0.5, 0.2759], ["Si", 0.4, 0.8, 0.2759], ["Si", 0.7, 0.9, 0.2759], ["Si", 0.6, 0.2, 0.2759], ["Si", 0.9, 0.3, 0.2759], ["Si", 0.8, 0.6, 0.2759], ["Si", 0.1, 0.7, 0.2759], ["C", 0.25, 0.25, 0.2415], ["C", 0.35, 0.95, 0.2415], ["C", 0.45, 0.65, 0.2415], ["C", 0.55, 0.35, 0.2415], ["C", 0.65, 0.05, 0.2415], ["C", 0.75, 0.75, 0.2415], ["C", 0.85, 0.45, 0.2415], ["C", 0.95, 0.15, 0.2415], ["C", 0.05, 0.85, 0.2415], ["C", 0.15, 0.55, 0.2415], ["Si", 0.1, 0.2, 0.207], ["Si", 0.2, 0.9, 0.207], ["Si", 0.3, 0.6, 0.207], ["Si", 0.4, 0.3, 0.207], ["Si", 0.5, 1.0, 0.207], ["Si", 0.6, 0.7, 0.207], ["Si", 0.7, 0.4, 0.207], ["Si", 0.8, 0.1, 0.207], ["Si", 0.9, 0.8, 0.207], ["Si", 1.0, 0.5, 0.207], ["C", 0.15, 0.05, 0.1725], ["C", 0.45, 0.15, 0.1725], ["C", 0.35, 0.45, 0.1725], ["C", 0.65, 0.55, 0.1725], ["C", 0.55, 0.85, 0.1725], ["C", 0.85, 0.95, 0.1725], ["C", 0.75, 0.25, 0.1725], ["C", 0.05, 0.35, 0.1725], ["C", 0.95, 0.65, 0.1725], ["C", 0.25, 0.75, 0.1725], ["Si", 0.0, 0.0, 0.138], ["Si", 0.3, 0.1, 0.138], ["Si", 0.2, 0.4, 0.138], ["Si", 0.5, 0.5, 0.138], ["Si", 0.4, 0.8, 0.138], ["Si", 0.7, 0.9, 0.138], ["Si", 0.6, 0.2, 0.138], ["Si", 0.9, 0.3, 0.138], ["Si", 0.8, 0.6, 0.138], ["Si", 0.1, 0.7, 0.138], ["C", 0.25, 0.25, 0.1035], ["C", 0.35, 0.95, 0.1035], ["C", 0.45, 0.65, 0.1035], ["C", 0.55, 0.35, 0.1035], ["C", 0.65, 0.05, 0.1035], ["C", 0.75, 0.75, 0.1035], ["C", 0.85, 0.45, 0.1035], ["C", 0.95, 0.15, 0.1035], ["C", 0.05, 0.85, 0.1035], ["C", 0.15, 0.55, 0.1035], ["Si", 0.0979, 0.2032, 0.0696], ["Si", 0.1992, 0.9033, 0.069], ["Si", 0.3032, 0.6032, 0.0674], ["Si", 0.4008, 0.302, 0.0695], ["Si", 0.4989, 0.9996, 0.0695], ["Si", 0.5956, 0.6975, 0.067], ["Si", 0.6991, 0.3981, 0.0683], ["Si", 0.8015, 0.0978, 0.0695], ["Si", 0.8998, 0.7994, 0.069], ["Si", 0.9994, 0.5014, 0.069], ["C", 0.1465, 0.0557, 0.0356], ["C", 0.4499, 0.1512, 0.0366], ["C", 0.3531, 0.4506, 0.0332], ["C", 0.6442, 0.5445, 0.0312], ["C", 0.5449, 0.8508, 0.0332], ["C", 0.8498, 0.9481, 0.0347], ["C", 0.7525, 0.2453, 0.0354], ["C", 0.0488, 0.3527, 0.0348], ["C", 0.9489, 0.6503, 0.0343], ["C", 0.2515, 0.757, 0.0329], ["Si", 0.9993, 0.0023, 0.0015], ["Si", 0.2936, 0.1205, 0.0036], ["Si", 0.1976, 0.4079, 0.0015], ["Si", 0.5039, 0.4642, 0.9951], ["Si", 0.3878, 0.8376, 0.9977], ["Si", 0.7005, 0.8935, 0.0013], ["Si", 0.6053, 0.1819, 0.0031], ["Si", 0.8999, 0.2989, 0.0013], ["Si", 0.7996, 0.5965, 0.0006], ["Si", 0.0986, 0.7049, 0.001], ["O", 0.0489, 0.8538, 0.9775], ["O", 0.3162, 0.8641, 0.6568], ["Ti", 0.1471, 0.7966, 0.6761], ["O", 0.3894, 0.0779, 0.5129], ["O", 0.3089, 0.1234, 0.5939], ["O", 0.553, 0.6809, 0.8878], ["O", 0.7494, 0.746, 0.9773], ["O", 0.848, 0.4483, 0.7363], ["Ti", 0.282, 0.4312, 0.6802], ["O", 0.0141, 0.336, 0.441], ["O", 0.2182, 0.0546, 0.4445], ["O", 0.3168, 0.2869, 0.7246], ["O", 0.6884, 0.2332, 0.6838], ["O", 0.6366, 0.8482, 0.8065], ["O", 0.1568, 0.2234, 0.526], ["O", 0.4499, 0.6128, 0.606], ["O", 0.8858, 0.506, 0.5079], ["O", 0.1493, 0.556, 0.9779], ["O", 0.5269, 0.0474, 0.6217], ["O", 0.1173, 0.5438, 0.8075], ["O", 0.1194, 0.4364, 0.7144], ["O", 0.437, 0.3293, 0.6559], ["O", 0.4063, 0.6573, 0.8091], ["Ti", 0.0876, 0.87, 0.7646], ["Ti", 0.3506, 0.0443, 0.6501], ["O", 0.0792, 0.4245, 0.5609], ["O", 0.9069, 0.8053, 0.7702], ["O", 0.1871, 0.1224, 0.6711], ["O", 0.6205, 0.819, 0.6569], ["O", 0.5595, 0.3794, 0.7471], ["Ti", 0.9983, 0.3589, 0.5114], ["O", 0.1655, 0.0441, 0.7584], ["O", 0.6801, 0.5308, 0.5613], ["Ti", 0.5069, 0.2574, 0.7042], ["O", 0.3774, 0.5848, 0.6892], ["O", 0.0641, 0.8985, 0.6237], ["O", 0.0169, 0.921, 0.6995], ["O", 0.8103, 0.0433, 0.6341], ["Si", 0.4223, 0.6487, 0.9182], ["O", 0.4695, 0.4458, 0.4593], ["O", 0.1987, 0.6898, 0.583], ["O", 0.4737, 0.0693, 0.6973], ["O", 0.0789, 0.6366, 0.6577], ["O", 0.7445, 0.2479, 0.4365], ["Ti", 0.5317, 0.6525, 0.6599], ["O", 0.4537, 0.5196, 0.9491], ["Ti", 0.7304, 0.8327, 0.7564], ["O", 0.1918, 0.4018, 0.6284], ["O", 0.5615, 0.3165, 0.9763], ["O", 0.8134, 0.9311, 0.4391], ["O", 0.9497, 0.1505, 0.9775], ["O", 0.2508, 0.7505, 0.4363], ["Si", 0.8075, 0.6125, 0.5398], ["O", 0.0506, 0.2816, 0.777], ["O", 0.6882, 0.2756, 0.595], ["O", 0.1809, 0.7518, 0.7327], ["O", 0.8786, 0.2356, 0.5298], ["Ti", 0.6772, 0.5122, 0.7566], ["O", 0.6574, 0.0512, 0.5461], ["O", 0.3383, 0.986, 0.9772], ["O", 0.6405, 0.5104, 0.6507], ["O", 0.9617, 0.2014, 0.6975], ["O", 0.6472, 0.6758, 0.73], ["Ti", 0.475, 0.0271, 0.5618], ["O", 0.7466, 0.7457, 0.5154], ["Ti", 0.9951, 0.0453, 0.654], ["O", 0.1593, 0.8251, 0.818], ["O", 0.9054, 0.9565, 0.5558], ["Ti", 0.1451, 0.1982, 0.73], ["Ti", 0.7983, 0.1337, 0.5736], ["O", 0.2462, 0.2619, 0.9776], ["Ti", 0.1693, 0.2539, 0.5875], ["O", 0.2127, 0.43, 0.4698], ["Si", 0.3614, 0.6986, 0.5706], ["Ti", 0.2071, 0.0588, 0.5033], ["Ti", 0.5729, 0.6923, 0.8308], ["Ti", 0.5797, 0.4245, 0.5957], ["O", 0.6524, 0.0397, 0.9774], ["O", 0.7188, 0.9754, 0.7219], ["O", 0.2852, 0.638, 0.8892], ["Ti", 0.0597, 0.822, 0.5672], ["O", 0.0158, 0.172, 0.6041], ["O", 0.9188, 0.6517, 0.5788], ["O", 0.4675, 0.1555, 0.4348], ["O", 0.908, 0.4225, 0.6382], ["O", 0.5402, 0.8479, 0.4362], ["Ti", 0.3691, 0.4522, 0.5073], ["Ti", 0.6511, 0.9986, 0.6667], ["O", 0.0089, 0.7712, 0.5102], ["O", 0.6787, 0.561, 0.4365], ["Ti", 0.2345, 0.6649, 0.8323], ["O", 0.3709, 0.626, 0.5239], ["O", 0.1841, 0.9288, 0.5426], ["Ti", 0.8428, 0.3366, 0.6852], ["O", 0.6883, 0.5565, 0.8116], ["O", 0.4332, 0.3724, 0.5554], ["O", 0.4157, 0.7682, 0.9529], ["Ti", 0.8735, 0.885, 0.5035], ["O", 0.8507, 0.4474, 0.9773], ["Ti", 0.034, 0.5292, 0.6126], ["O", 0.0037, 0.0178, 0.4722], ["O", 0.955, 0.653, 0.4349], ["O", 0.4339, 0.8473, 0.5668], ["Ti", 0.0336, 0.4533, 0.7641]]}, "definitions": "The barrier for holes is the channel's valence edge less the insulator's, and that for electrons is the insulator's conduction edge less the channel's. By our own rule, the glass's valence edge passes over one filled level for every 20 anions, which in oxides usually puts it 0.2 to 0.7 eV under the highest, and with nitrogen can put it further. Its conduction edge passes over up to as many empty levels that are spread over fewer than ten atoms.", "run_times": ["r²SCAN and HSE06 on the channel's crystal in our DFT code (8 atoms): 9 s on 16 vCPUs (AMD EPYC).", "melt, quench and vibrations of the glass with PET-MAD, 6 runs (108 atoms): 3,238 to 3,544 s each on 4 vCPUs (AMD EPYC).", "r²SCAN relaxation of the glass in our DFT code, 6 runs (108 atoms): 211 to 749 s each on 16 vCPUs (AMD EPYC, Intel Xeon).", "levels of the glass in our DFT code, once with HSE06 and twice with dielectric-dependent PBE0, 6 runs (108 atoms): 334 to 877 s each on 16 vCPUs (AMD EPYC, Intel Xeon).", "melt and quench of the insulator on the channel with PET-MAD, 10 runs (234 atoms): 900 to 1,662 s each on 16 vCPUs (AMD EPYC, Intel Xeon).", "r²SCAN relaxation of the stack in our DFT code, 10 runs (234 atoms): 97 to 421 s each on 16 vCPUs (AMD EPYC, Intel Xeon)."]}